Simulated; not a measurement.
{"formula": "Li8PoO6", "space_group": "R-3", "property": "spin–orbit splittings at the band edges", "method": {"name": "r²SCAN with spin–orbit coupling", "program": "dft", "known_error": "In our tests on 11 semiconductors with no atom heavier than tellurium, r²SCAN's split-off energies were typically 5% under the measured ones (in Carrier and Wei, arXiv:cond-mat/0403409), while its gaps are usually too narrow, and its spin splittings have had only one test against measurement (Sakano et al., arXiv:1205.3005)."}, "notes": ["The bands, and so the gap, were made self-consistent with spin–orbit coupling, with no atom moved.", "The crystal has an inversion, which with time reversal keeps every level twofold, so no band's spins are split.", "Coordinates of k are in the reciprocal axes of the conventional cell.", "The remaining notes are on the crystal's structure and ground state.", "Nearly all the compounds of Po from which the hull is built are copies of like elements' compounds, so a missing competing phase is likelier than usual.", "Without spin–orbit coupling, the gap in r²SCAN of a compound of Pb, Bi or Po can be far wider than the real one, as it is in PbTe and Bi₂Te₃.", "With spin–orbit coupling a gap in r²SCAN is usually too narrow, so it needn't be nearer the real one than the gap without."], "values": {"r²SCAN_gap_without_the_coupling_eV": 3.63, "r²SCAN_gap_with_the_coupling_eV": 2.9, "valence_top_at": "zone-boundary point k = (0, 0.5, 1)", "conduction_bottom_at": "zone-boundary point k = (0.5, 0, 0.5)", "valence_spin_splitting_meV": 0, "valence_spin_splitting_coefficient_α_eV_Å": 0, "conduction_spin_splitting_meV": 0, "conduction_spin_splitting_coefficient_α_eV_Å": 0}, "structure": {"cell": {"a": 5.584, "c": 16.013}, "sites": [["Li", "6c", 0, 0, 0.3563], ["Li", "18f", 0.018, 0.311, 0.2103], ["Po", "3a", 0, 0, 0], ["O", "18f", 0.0042, 0.3546, 0.7528]], "relaxed_in": "r²SCAN", "starting_structure": "a guess, made by putting other elements into another crystal's structure, with its cell estimated from like compounds, by learned potentials and a fit to DFT's volumes"}, "ground_state": {"method": "r²SCAN", "program": "dft", "energy_above_hull_meV_per_atom": 17, "magnetic_order": "none"}, "notes_on_the_results": {"notes": ["Without the coupling, the conduction edge at the zone-boundary point k = (0.5, 0, 0.5) has three levels within 1.73 eV. With it, the second pair of levels there lies 1.48 eV higher than the first, and the third 2.60 eV higher. The closest fit to one threefold level has a split-off energy of 1.66 eV. That doesn't count as a value, since levels so far apart may be unrelated, and fit by chance.", "Without the coupling, the valence edge isn't a threefold level that lies clear of the other bands, so it gets no split-off energy."]}, "run_times": {"this_property": ["r²SCAN+SOC single point with band energies (15 atoms, 4×4×4 k-mesh, with a search for the band edges over many further k-points): 69 s on 16 vCPUs (Intel Xeon)."]}}